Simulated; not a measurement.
{"material": "amorphous SiO₂/largely crystalline HfO₂ with an oxide layer of 75% Ge and 25% Be", "family": "dipole layers between amorphous silica and largely crystalline hafnia", "design": {"dopant": "Ge", "codopant": "Be", "share": 25}, "added_cations_1e14_per_cm2": {"Be": 1.81, "Ge": 5.44}, "method": "Learned potentials made this structure. NEP89 quenched the two films, and PET-MAD relaxed them, and then, with every mass set to 25 u, melted the middle of the stack at 5000 K, held it at 3200 K for 4.5 ps, cooled it to 1400 K in 9 ps and then to 100 K, and relaxed it. r²SCAN at 500 eV (PAW, Γ point, dipole correction) then relaxed it for up to 12 steps, towards 0.12 eV/Å. Atoms tagged 0 stayed where the potentials put them, and those tagged 2 moved as one body. The undoped stacks' and crystalline oxides' values were calculated beforehand in the DFT code, with the same PAW files. A threshold shift is the vacuum step of a blank, which is the same stack with a layer of HfO₂, less this stack's.", "check_against_measurements": "This method missed its check: for six elements, differences between mean shifts were 0.32 V off, where 0.25 was allowed and predicting no change gives 0.44. That supports a large change's direction, and not its size. The other quantities are unchecked. No measured shift was compared for Be. No measured shift was compared for Ge.", "limits": "There is no silicon channel, gate metal or fixed charge, and the layer was put at the interface by hand. The potentials have no explicit long-range electrostatics. PET-MAD's energies favour large dipoles more than r²SCAN's do, so it probably exaggerates differences between layers. The slab's free faces can set its gap. The melt's height is fixed by an assumed volume for each oxide, which the added thickness mostly repeats.", "note": "This is one small glass. Its step scatters from glass to glass by 0.6 to 1.2 V, depending on the layer, so only the mean of many is a prediction. A state's shares are as the DFT code divides it among the atoms, and another division would give other shares.", "zero_of_the_shifts": "The blank only adds HfO₂ to HfO₂, which should shift nothing, yet its vacuum step lies 0.26 ± 0.05 V from that of the stack with no layer, for an unknown cause. So the zero of these shifts is unsure by about that much, and those from the blank were mostly more negative than the measured ones. This layer's mean shift is negative from the blank and positive from the stack with no layer, so the calculation doesn't show which way it moves a threshold.", "threshold_shift_of_all_cells_V": {"mean": -0.013, "standard_error": 0.083, "cells": 125, "mean_from_the_stack_with_no_layer": 0.26}, "r2SCAN": {"vacuum_step_hafnia_less_silica_eV": -2.223, "slab_gap_eV": 3.883, "highest_filled_state_shares": {"O": 0.96, "Si": 0.0, "Hf": 0.01, "Ge": 0.02, "Be": 0.01}, "lowest_empty_state_shares": {"O": 0.51, "Si": 0.0, "Hf": 0.25, "Ge": 0.24, "Be": 0.0}, "threshold_shift_V": 0.578, "largest_force_left_eV_per_angstrom": 0.418, "dopants": {"Be": {"effective_coordination_number": 3.09, "oxygen_bond_angstrom": 1.567, "share_of_its_oxygens_on_Si": 0.43, "share_of_its_oxygens_on_Hf": 0.43}, "Ge": {"effective_coordination_number": 4.03, "oxygen_bond_angstrom": 1.763, "share_of_its_oxygens_on_Si": 0.3, "share_of_its_oxygens_on_Hf": 0.61}}, "Si_O_Si_bridges": 41, "oxygens_on_one_Si": 14, "O_O_bonds": 0}, "structure_from_the_learned_potentials": {"cell_angstrom": [10.5, 10.5, 29.0], "elements": "O O O O O O Si Si Si O O O Si O Si Si Si Si O O O O O Si O O O Si O O Si O O O Si O O O Si O O Si O O O O O Si Si O Si O O O O O Si O O Si O Si O Si Si Si O O Si O O O O Hf Hf O Hf Hf O O Hf O O O Hf O O O O O O O Hf O Hf O O O O O Hf Hf O O O Hf Hf Hf O Hf O Hf O O O Hf O Hf O O O O O Hf O O O O O Hf O O Hf O Hf O O O Hf O O Hf Hf O O Ge O O O Ge O Ge Ge O O O Ge O O O Be Be O O Ge O", "tags": "1100110000001101000110000111010110110110110000010000101110000101010101111222211212222121212221212122212221121111211212122121111222121111111122121111111111111111111111", "positions_angstrom": [[0.105, 4.585, 13.724], [2.831, 4.591, 10.101], [2.245, 6.961, 6.225], [9.739, 0.756, 5.439], [3.437, 2.286, 11.049], [5.184, 9.51, 14.229], [4.377, 3.445, 7.007], [8.325, 4.834, 6.787], [2.793, 5.748, 7.154], [3.972, 4.904, 6.374], [1.731, 2.239, 9.077], [9.006, 8.667, 5.766], [4.38, 1.362, 11.936], [2.632, 9.211, 15.092], [6.05, 4.673, 9.015], [8.221, 10.099, 11.503], [5.438, 9.182, 6.843], [8.047, 7.608, 6.564], [8.058, 1.578, 7.21], [3.36, 0.721, 13.08], [3.587, 6.66, 11.38], [2.16, 9.079, 7.976], [0.265, 2.458, 7.015], [9.608, 6.411, 8.798], [4.755, 3.789, 8.567], [7.136, 4.282, 10.218], [0.798, 7.068, 14.171], [0.017, 9.615, 11.486], [3.973, 8.956, 6.168], [9.066, 3.628, 11.838], [6.451, 1.424, 7.087], [7.778, 5.668, 12.665], [2.478, 5.12, 13.224], [10.213, 9.863, 7.646], [10.479, 3.397, 12.603], [1.041, 3.334, 11.412], [1.187, 9.284, 5.568], [5.352, 5.921, 9.737], [7.178, 2.56, 15.749], [9.506, 5.06, 7.9], [9.218, 5.93, 10.331], [1.317, 5.519, 14.275], [5.422, 9.258, 8.486], [1.712, 4.614, 7.625], [3.032, 2.526, 6.893], [6.487, 8.022, 6.437], [5.645, 2.652, 6.375], [3.735, 5.93, 9.94], [9.346, 2.083, 6.349], [3.34, 6.514, 8.466], [2.411, 8.58, 6.44], [6.914, 4.845, 7.634], [7.316, 10.078, 10.176], [8.411, 7.38, 8.172], [0.738, 9.482, 10.076], [9.126, 8.712, 11.662], [2.251, 3.112, 10.404], [0.404, 7.352, 8.569], [8.251, 6.157, 5.85], [1.647, 2.975, 7.648], [6.047, 0.08, 6.284], [3.836, 5.929, 12.843], [5.942, 1.275, 8.62], [8.264, 4.914, 11.252], [10.173, 9.781, 6.025], [5.845, 10.438, 9.562], [8.738, 3.546, 5.865], [4.928, 0.226, 10.872], [0.667, 8.96, 8.59], [5.074, 4.914, 12.936], [1.196, 9.328, 12.534], [5.479, 9.304, 19.885], [3.325, 7.307, 17.398], [1.952, 4.45, 22.029], [8.949, 4.444, 22.035], [0.2, 0.308, 21.737], [0.206, 7.033, 23.13], [7.168, 8.224, 19.303], [5.445, 6.897, 19.184], [7.204, 5.559, 21.75], [10.285, 1.158, 15.116], [7.204, 0.31, 21.744], [5.455, 5.889, 23.561], [0.185, 3.03, 21.546], [3.702, 1.78, 23.13], [8.932, 4.104, 19.944], [1.95, 0.64, 23.547], [3.736, 4.598, 18.18], [5.449, 3.078, 23.515], [5.333, 5.734, 16.502], [1.961, 8.333, 23.493], [3.72, 8.282, 21.542], [0.197, 1.781, 23.129], [1.91, 4.213, 19.951], [3.71, 7.035, 23.13], [6.649, 7.147, 14.874], [8.956, 8.33, 23.507], [5.687, 8.895, 16.722], [1.956, 5.893, 23.553], [1.944, 3.08, 23.496], [5.456, 9.695, 22.026], [0.251, 8.071, 19.405], [8.952, 0.635, 23.555], [3.705, 0.31, 21.735], [5.46, 8.331, 23.505], [1.897, 0.279, 17.874], [4.651, 7.425, 15.733], [5.455, 4.444, 22.038], [1.876, 9.5, 19.776], [1.934, 5.788, 17.733], [4.941, 1.635, 18.954], [5.412, 0.37, 17.426], [5.447, 0.635, 23.553], [9.1, 1.827, 18.984], [7.206, 4.953, 18.261], [7.2, 1.781, 23.137], [7.347, 10.267, 18.174], [8.951, 9.694, 22.028], [1.157, 1.42, 16.442], [8.959, 5.888, 23.559], [3.71, 3.031, 21.549], [5.491, 4.128, 19.865], [3.708, 5.557, 21.745], [3.651, 3.031, 19.487], [7.922, 9.438, 15.371], [8.95, 9.487, 19.939], [6.705, 2.57, 17.325], [8.943, 3.078, 23.513], [7.198, 3.028, 21.552], [1.954, 9.699, 22.022], [8.966, 6.994, 19.524], [0.202, 5.556, 21.744], [3.681, 8.257, 19.303], [1.975, 6.961, 19.538], [0.227, 3.216, 19.41], [0.139, 4.539, 17.96], [6.369, 1.172, 15.333], [7.803, 7.632, 17.429], [7.26, 3.194, 19.271], [1.908, 1.854, 19.054], [0.2, 8.281, 21.544], [7.208, 7.035, 23.137], [9.015, 5.986, 17.603], [7.21, 8.279, 21.547], [10.458, 9.729, 14.902], [3.759, 0.004, 14.594], [0.274, 7.096, 17.591], [8.66, 5.524, 15.689], [5.486, 2.205, 12.729], [7.458, 5.63, 14.417], [1.804, 5.324, 15.81], [8.984, 0.143, 18.596], [1.159, 8.741, 14.179], [7.355, 0.057, 12.776], [3.909, 0.903, 16.09], [8.736, 2.208, 15.726], [5.409, 5.409, 18.204], [10.478, 9.913, 17.994], [0.149, 2.041, 13.461], [3.908, 7.078, 13.967], [7.211, 8.266, 16.113], [5.648, 3.58, 13.321], [3.675, 9.888, 18.066], [6.744, 3.791, 14.666], [6.799, 10.203, 14.362], [9.609, 0.503, 11.44]]}, "structure_after_r2SCAN": {"cell_angstrom": [10.5, 10.5, 29.0], "elements": "O O O O O O Si Si Si O O O Si O Si Si Si Si O O O O O Si O O O Si O O Si O O O Si O O O Si O O Si O O O O O Si Si O Si O O O O O Si O O Si O Si O Si Si Si O O Si O O O O Hf Hf O Hf Hf O O Hf O O O Hf O O O O O O O Hf O Hf O O O O O Hf Hf O O O Hf Hf Hf O Hf O Hf O O O Hf O Hf O O O O O Hf O O O O O Hf O O Hf O Hf O O O Hf O O Hf Hf O O Ge O O O Ge O Ge Ge O O O Ge O O O Be Be O O Ge O", "tags": "1100110000001101000110000111010110110110110000010000101110000101010101111222211212222121212221212122212221121111211212122121111222121111111122121111111111111111111111", "positions_angstrom": [[-0.118, 4.605, 13.548], [2.992, 4.557, 10.16], [2.245, 6.961, 6.225], [9.739, 0.756, 5.439], [3.094, 2.173, 11.209], [4.957, 9.225, 14.408], [4.377, 3.445, 7.007], [8.325, 4.834, 6.787], [2.793, 5.748, 7.154], [3.972, 4.904, 6.374], [1.731, 2.239, 9.077], [9.006, 8.667, 5.766], [4.23, 1.285, 11.871], [2.226, 9.358, 15.208], [6.05, 4.673, 9.015], [8.11, 9.919, 11.467], [5.438, 9.182, 6.843], [8.047, 7.608, 6.564], [8.058, 1.578, 7.21], [3.361, 0.52, 13.062], [3.569, 6.796, 11.282], [2.16, 9.079, 7.976], [0.265, 2.458, 7.015], [9.608, 6.411, 8.798], [4.755, 3.789, 8.567], [7.09, 4.172, 10.17], [0.531, 7.026, 14.342], [-0.072, 9.49, 11.468], [3.973, 8.956, 6.168], [8.968, 3.476, 11.735], [6.451, 1.424, 7.087], [7.641, 5.514, 12.537], [2.144, 5.305, 12.897], [10.213, 9.863, 7.646], [10.443, 3.448, 12.394], [0.873, 3.64, 11.117], [1.187, 9.284, 5.568], [5.399, 5.949, 9.731], [6.968, 2.328, 15.378], [9.506, 5.06, 7.9], [9.185, 5.863, 10.307], [1.104, 5.497, 14.126], [5.422, 9.258, 8.486], [1.712, 4.614, 7.625], [3.032, 2.526, 6.893], [6.487, 8.022, 6.437], [5.645, 2.652, 6.375], [3.784, 5.952, 9.918], [9.346, 2.083, 6.349], [3.34, 6.514, 8.466], [2.411, 8.58, 6.44], [6.914, 4.845, 7.634], [7.284, 10.058, 10.112], [8.411, 7.38, 8.172], [0.661, 9.523, 10.066], [9.053, 8.553, 11.526], [2.197, 3.164, 10.376], [0.404, 7.352, 8.569], [8.251, 6.157, 5.85], [1.647, 2.975, 7.648], [6.047, 0.08, 6.284], [3.595, 6.009, 12.723], [5.942, 1.275, 8.62], [8.226, 4.804, 11.161], [10.173, 9.781, 6.025], [5.811, 10.443, 9.535], [8.738, 3.546, 5.865], [4.8, 0.216, 10.772], [0.667, 8.96, 8.59], [4.773, 4.934, 12.907], [1.119, 9.08, 12.47], [5.385, 9.083, 19.426], [3.204, 6.929, 17.115], [1.835, 4.118, 21.604], [8.832, 4.112, 21.61], [0.083, -0.024, 21.312], [0.088, 6.701, 22.705], [7.05, 7.88, 18.862], [5.318, 6.559, 18.905], [7.086, 5.227, 21.325], [10.232, 1.239, 14.717], [7.086, -0.022, 21.319], [5.337, 5.557, 23.136], [0.067, 2.698, 21.121], [3.584, 1.448, 22.705], [8.869, 3.746, 19.498], [1.833, 0.308, 23.122], [3.632, 4.195, 17.791], [5.332, 2.746, 23.089], [5.261, 5.366, 16.23], [1.843, 8.001, 23.068], [3.602, 7.95, 21.116], [0.079, 1.449, 22.704], [1.802, 3.864, 19.502], [3.593, 6.703, 22.704], [6.534, 6.892, 14.669], [8.838, 7.998, 23.082], [5.661, 8.4, 16.749], [1.839, 5.561, 23.128], [1.826, 2.748, 23.071], [5.338, 9.363, 21.6], [0.14, 7.738, 19.022], [8.834, 0.303, 23.13], [3.587, -0.022, 21.31], [5.343, 7.999, 23.08], [1.804, -0.052, 17.358], [4.595, 7.103, 15.58], [5.338, 4.112, 21.613], [1.738, 9.141, 19.408], [1.816, 5.363, 17.487], [5.083, 1.366, 18.797], [5.294, -0.097, 17.441], [5.329, 0.303, 23.128], [9.024, 1.448, 18.564], [7.084, 4.656, 18.022], [7.082, 1.449, 22.712], [7.29, 9.956, 17.807], [8.834, 9.362, 21.603], [0.888, 1.319, 16.266], [8.841, 5.556, 23.134], [3.592, 2.699, 21.124], [5.351, 3.835, 19.487], [3.59, 5.225, 21.32], [3.544, 2.644, 19.083], [7.762, 9.137, 15.208], [8.88, 9.154, 19.517], [6.68, 2.36, 16.974], [8.825, 2.746, 23.088], [7.08, 2.696, 21.127], [1.836, 9.367, 21.596], [8.85, 6.646, 19.241], [0.084, 5.224, 21.319], [3.531, 7.861, 18.961], [1.864, 6.591, 19.241], [0.147, 2.772, 18.969], [0.061, 4.111, 17.552], [6.128, 0.943, 15.036], [7.844, 7.263, 17.11], [7.135, 2.828, 18.9], [1.895, 1.442, 18.692], [0.082, 7.949, 21.119], [7.09, 6.703, 22.711], [8.933, 5.536, 17.422], [7.092, 7.947, 21.122], [10.175, 9.807, 14.575], [3.612, -0.134, 14.62], [0.173, 6.67, 17.313], [8.511, 5.132, 15.509], [5.338, 2.213, 12.533], [7.334, 5.364, 14.259], [1.738, 5.024, 15.535], [8.944, -0.226, 18.142], [0.906, 8.68, 14.144], [7.036, -0.302, 12.628], [3.74, 0.748, 16.138], [8.514, 2.013, 15.124], [5.297, 5.046, 17.939], [10.43, 9.536, 17.561], [0.437, 2.122, 13.168], [3.554, 7.11, 13.907], [7.144, 7.89, 15.884], [5.391, 3.576, 13.142], [3.536, 9.506, 17.797], [6.502, 3.629, 14.415], [6.615, 9.912, 14.255], [9.477, 0.344, 11.622]]}, "run_times": ["melt and quench of 2 cells with the learned potential PET-MAD, 64 runs (166 atoms): 2,776 to 7,722 s each on 4 vCPUs (AMD EPYC, Intel Xeon).", "r²SCAN relaxation, 128 runs (166 atoms): 108 to 814 s each on 16 vCPUs (AMD EPYC, Intel Xeon).", "HSE06 single point, 4 runs (166 atoms): 473 to 689 s each on 16 vCPUs (AMD EPYC)."]}